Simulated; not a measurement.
{"material": "amorphous Zr₀.₈Mg₀.₂O₁.₈ on GaN", "family": "amorphous insulators on GaN and silicon carbide", "design": {"channel": "GaN", "host": "Zr", "guest": "Mg", "share": 0.2, "nitrogen": 0}, "what": "one cell of amorphous Zr₀.₈Mg₀.₂O₁.₈", "formula": "Mg7Zr28O63", "method": "Quenched from the melt with the learned potential PET-MAD, which also gave the vibrations, and relaxed with its cell in r²SCAN (our DFT code). The gap with vibrations is from one snapshot, so its difference from the gap at rest is noisy. A gap is at Γ. It passes over one filled level for every 20 anions, and up to as many empty ones that are spread over fewer than ten atoms. The optical permittivity is from r²SCAN in VASP.", "check_against_measurements": {"summary": "Barriers for holes were compared with 18 photoemission values from three groups, mostly of simple oxides on GaN. A change of insulator within one group's values was 0.63 eV off, against 1.03 eV for predicting no change, but among the metal oxides alone it was hardly better than predicting no change. Barriers for electrons failed the same check (1.6 eV off, no better than no change), and oxynitrides, the interface's own dipole and the other properties are unchecked.", "properties": {"barrier for holes": {"bar": "missed, with an error in a change of 0.63 eV, where 0.5 was allowed and predicting no change gives 1.03", "least_change_taken_as_resolved": "0.65 eV"}}, "failed": {"barrier for electrons": "an error in a change of 1.63 eV, against a bar of 0.50 and 1.60 for predicting no change"}}, "known_limit": "Against 12 measured cases on GaN and SiC, ten of this method's conduction edges were within about 0.8 eV, as often high as low. MgO's was about 3 eV too low, and that of an oxide of Al and Ti 1.5 eV too high. So a change in the barrier for electrons between insulators was no better than predicting none.", "caveats": ["By our own rule, a cell is partly crystallised if its cations' strongest Bragg peak is over half a perfect crystal's. Glassy ones have 0.15 to 0.4 of it, and some lie between.", "The hybrid's gaps of these glasses can miss those of real films by about 2 eV either way. Silica's is 9.9 eV against a measured 8.9 (Afanas'ev and Stesmans, 2000), and MgO's barriers on GaN are 2.3 eV for holes and 0.1 for electrons, against a measured 1.2 and 2.8 (Supardan and colleagues, 2019)."], "quench_ps": 13.8, "partly_crystallised": false, "density_g_cm3": 4.873, "optical_permittivity_zz": 4.14, "gap_ev": {"r2scan": 4.427, "hse06": 5.521, "dielectric_dependent_pbe0": 6.207, "dielectric_dependent_pbe0_with_vibrations": 5.825}, "cations": {"Mg": {"anions_around": 5.0, "median_bond_angstrom": 2.026}, "Zr": {"anions_around": 6.5, "median_bond_angstrom": 2.118}}, "largest_force_left_ev_angstrom": 0.042, "structure_from_learned_potential": {"lattice_angstrom": [[10.825, 0.0, 0.0], [0.0, 10.825, 0.0], [0.0, 0.0, 10.825]], "sites_fractional": [["O", 0.7174, 0.6431, 0.2099], ["Zr", 0.4113, 0.8721, 0.7629], ["Zr", 0.5673, 0.0063, 0.4693], ["Zr", 0.413, 0.0469, 0.989], ["O", 0.9153, 0.7821, 0.2674], ["O", 0.9005, 0.387, 0.2689], ["O", 0.6894, 0.5686, 0.7734], ["Zr", 0.1269, 0.8931, 0.544], ["Mg", 0.2582, 0.2042, 0.5169], ["Zr", 0.1284, 0.1457, 0.089], ["O", 0.8234, 0.1318, 0.2543], ["O", 0.5857, 0.66, 0.4121], ["Zr", 0.2735, 0.6107, 0.7225], ["Zr", 0.7458, 0.285, 0.3304], ["O", 0.4156, 0.3964, 0.1704], ["O", 0.3869, 0.6224, 0.5561], ["O", 0.9319, 0.5673, 0.044], ["O", 0.1468, 0.4492, 0.3445], ["Zr", 0.5866, 0.6314, 0.613], ["O", 0.5031, 0.0317, 0.8125], ["Zr", 0.2223, 0.3012, 0.8157], ["Mg", 0.5939, 0.6578, 0.8998], ["O", 0.7235, 0.3059, 0.1241], ["O", 0.4734, 0.6892, 0.762], ["O", 0.2782, 0.1958, 0.2339], ["Zr", 0.4088, 0.748, 0.3949], ["O", 0.2413, 0.817, 0.6706], ["O", 0.7559, 0.089, 0.9168], ["O", 0.3687, 0.4448, 0.7444], ["Zr", 0.9091, 0.9735, 0.2936], ["O", 0.359, 0.5738, 0.3171], ["O", 0.8562, 0.2774, 0.4802], ["Zr", 0.7622, 0.4046, 0.7251], ["O", 0.235, 0.8323, 0.3923], ["O", 0.931, 0.0257, 0.4796], ["O", 0.6186, 0.4461, 0.5888], ["Zr", 0.5361, 0.555, 0.2215], ["O", 0.0971, 0.2873, 0.5325], ["O", 0.3954, 0.1134, 0.4257], ["O", 0.532, 0.2013, 0.0165], ["O", 0.48, 0.8641, 0.5686], ["Zr", 0.9887, 0.4144, 0.4392], ["O", 0.1589, 0.4871, 0.8355], ["O", 0.4576, 0.9179, 0.3337], ["O", 0.065, 0.2238, 0.7757], ["Mg", 0.3242, 0.7706, 0.0606], ["O", 0.3732, 0.3496, 0.4702], ["O", 0.9755, 0.7912, 0.519], ["Mg", 0.2734, 0.5077, 0.4642], ["O", 0.4585, 0.8414, 0.9528], ["O", 0.2171, 0.6176, 0.099], ["Zr", 0.6618, 0.1083, 0.7513], ["O", 0.6013, 0.1556, 0.3182], ["O", 0.9185, 0.4549, 0.644], ["O", 0.0233, 0.7057, 0.782], ["O", 0.3225, 0.2169, 0.6859], ["O", 0.1408, 0.5748, 0.583], ["O", 0.8312, 0.2056, 0.716], ["Zr", 0.96, 0.6368, 0.6255], ["O", 0.8074, 0.9364, 0.1283], ["O", 0.9513, 0.2068, 0.047], ["O", 0.0288, 0.9787, 0.6995], ["O", 0.7952, 0.3856, 0.9145], ["O", 0.7587, 0.7134, 0.5836], ["Zr", 0.7771, 0.7063, 0.3773], ["Zr", 0.9782, 0.1631, 0.6014], ["Zr", 0.9068, 0.3813, 0.0814], ["Zr", 0.1121, 0.8873, 0.8497], ["O", 0.5559, 0.9991, 0.1101], ["Mg", 0.9317, 0.1392, 0.8785], ["Zr", 0.8567, 0.7494, 0.0861], ["O", 0.5986, 0.3012, 0.7909], ["Zr", 0.4733, 0.3261, 0.6353], ["O", 0.5958, 0.4004, 0.3274], ["Zr", 0.2392, 0.4582, 0.1873], ["O", 0.2796, 0.9708, 0.854], ["Mg", 0.5825, 0.828, 0.0951], ["O", 0.6932, 0.9783, 0.6318], ["O", 0.0637, 0.03, 0.9561], ["Zr", 0.092, 0.6144, 0.9567], ["O", 0.4622, 0.7272, 0.1861], ["O", 0.8979, 0.5745, 0.4375], ["O", 0.0232, 0.7905, 0.9995], ["O", 0.5592, 0.5286, 0.027], ["O", 0.081, 0.0319, 0.2371], ["O", 0.2912, 0.9679, 0.1168], ["Zr", 0.6126, 0.359, 0.9771], ["O", 0.709, 0.7598, 0.9851], ["O", 0.7313, 0.8987, 0.397], ["O", 0.1087, 0.3722, 0.083], ["Zr", 0.7082, 0.0971, 0.0972], ["Zr", 0.4475, 0.2651, 0.3131], ["Mg", 0.8284, 0.8939, 0.5634], ["O", 0.1741, 0.0538, 0.4781], ["O", 0.2432, 0.7237, 0.8852], ["O", 0.5718, 0.1721, 0.5816], ["O", 0.2729, 0.1993, 0.9656], ["Zr", 0.2804, 0.0083, 0.3101]]}, "structure_after_r2scan": {"lattice_angstrom": [[10.494, 0.237, 0.013], [0.237, 11.221, -0.048], [0.013, -0.048, 10.806]], "sites_fractional": [["O", 0.7266, 0.639, 0.2172], ["Zr", 0.4067, 0.8766, 0.7654], ["Zr", 0.5633, 0.0045, 0.4826], ["Zr", 0.4054, 0.049, 0.9874], ["O", 0.9169, 0.782, 0.2685], ["O", 0.9081, 0.3819, 0.2623], ["O", 0.6924, 0.5519, 0.7703], ["Zr", 0.1188, 0.8894, 0.5432], ["Mg", 0.2678, 0.2021, 0.5421], ["Zr", 0.1222, 0.1015, 0.093], ["O", 0.8317, 0.1275, 0.2431], ["O", 0.5905, 0.6621, 0.4163], ["Zr", 0.2751, 0.6219, 0.7152], ["Zr", 0.7499, 0.2855, 0.3189], ["O", 0.4052, 0.3933, 0.1647], ["O", 0.3843, 0.6456, 0.543], ["O", 0.9208, 0.5705, 0.0326], ["O", 0.154, 0.448, 0.3415], ["Zr", 0.5805, 0.6113, 0.614], ["O", 0.4913, 0.038, 0.8133], ["Zr", 0.1948, 0.2995, 0.8445], ["Mg", 0.6015, 0.6463, 0.8976], ["O", 0.7332, 0.3021, 0.1176], ["O", 0.4856, 0.7058, 0.7593], ["O", 0.2774, 0.1791, 0.2323], ["Zr", 0.4108, 0.7512, 0.3854], ["O", 0.2315, 0.8148, 0.6739], ["O", 0.7528, 0.1025, 0.9266], ["O", 0.423, 0.4936, 0.7055], ["Zr", 0.8947, 0.9639, 0.299], ["O", 0.3647, 0.5789, 0.3108], ["O", 0.8615, 0.2715, 0.4725], ["Zr", 0.7725, 0.392, 0.7194], ["O", 0.2323, 0.8401, 0.392], ["O", 0.9345, 0.0142, 0.4808], ["O", 0.6383, 0.4319, 0.5775], ["Zr", 0.5491, 0.5576, 0.2189], ["O", 0.1013, 0.2811, 0.5257], ["O", 0.3951, 0.1177, 0.4298], ["O", 0.526, 0.2033, 0.0184], ["O", 0.4635, 0.8913, 0.5767], ["Zr", 0.9941, 0.4079, 0.4362], ["O", 0.1904, 0.4876, 0.8255], ["O", 0.4593, 0.9194, 0.3368], ["O", 0.0641, 0.2095, 0.7661], ["Mg", 0.3199, 0.7806, 0.0595], ["O", 0.3761, 0.3482, 0.4698], ["O", 0.971, 0.7806, 0.5181], ["Mg", 0.2833, 0.512, 0.4606], ["O", 0.4533, 0.8556, 0.9554], ["O", 0.2153, 0.6399, 0.1035], ["Zr", 0.6566, 0.1099, 0.7566], ["O", 0.6005, 0.1663, 0.2987], ["O", 0.9288, 0.4491, 0.6391], ["O", 0.0276, 0.6898, 0.7803], ["O", 0.3206, 0.2614, 0.7112], ["O", 0.1462, 0.5729, 0.5787], ["O", 0.8293, 0.1976, 0.7094], ["Zr", 0.9552, 0.6285, 0.6242], ["O", 0.778, 0.9267, 0.139], ["O", 0.9975, 0.2334, 0.0286], ["O", 0.0018, 0.9545, 0.7021], ["O", 0.8045, 0.3751, 0.9096], ["O", 0.7581, 0.7027, 0.5911], ["Zr", 0.7846, 0.7078, 0.388], ["Zr", 0.9833, 0.1573, 0.5882], ["Zr", 0.9139, 0.3907, 0.0722], ["Zr", 0.0981, 0.8739, 0.8488], ["O", 0.5372, 0.0053, 0.1169], ["Mg", 0.9288, 0.1447, 0.8789], ["Zr", 0.853, 0.7421, 0.0893], ["O", 0.5997, 0.3016, 0.7914], ["Zr", 0.4817, 0.3355, 0.634], ["O", 0.5974, 0.4032, 0.3175], ["Zr", 0.2397, 0.4831, 0.1841], ["O", 0.2605, 0.9671, 0.8556], ["Mg", 0.5818, 0.8399, 0.0956], ["O", 0.6897, 0.9758, 0.6455], ["O", 0.0331, 0.0126, 0.9626], ["Zr", 0.0988, 0.6065, 0.9553], ["O", 0.468, 0.7307, 0.1856], ["O", 0.9043, 0.5694, 0.435], ["O", 0.0165, 0.781, 0.9975], ["O", 0.5667, 0.5215, 0.0286], ["O", 0.0769, 0.0205, 0.2567], ["O", 0.2771, 0.9655, 0.1176], ["Zr", 0.6134, 0.351, 0.9773], ["O", 0.703, 0.7538, 0.9853], ["O", 0.7322, 0.8978, 0.4104], ["O", 0.1171, 0.4295, 0.0469], ["Zr", 0.6926, 0.0971, 0.1064], ["Zr", 0.4353, 0.2647, 0.3041], ["Mg", 0.836, 0.8934, 0.5855], ["O", 0.1741, 0.0552, 0.5148], ["O", 0.2453, 0.722, 0.8854], ["O", 0.5701, 0.1699, 0.5865], ["O", 0.2574, 0.1842, 0.9761], ["Zr", 0.2821, 0.0119, 0.3204]]}, "run_times": ["r²SCAN and HSE06 on the channel's crystal in our DFT code (4 atoms): 11 s on 16 vCPUs (Intel Xeon).", "melt, quench and vibrations of the glass with PET-MAD, 6 runs (98 atoms): 1,348 to 2,539 s each on 4 vCPUs (AMD EPYC).", "r²SCAN relaxation of the glass in our DFT code, 6 runs (98 atoms): 128 to 372 s each on 16 vCPUs (AMD EPYC, Intel Xeon).", "levels of the glass in our DFT code, once with HSE06 and twice with dielectric-dependent PBE0, 6 runs (98 atoms): 221 to 658 s each on 16 vCPUs (AMD EPYC, Intel Xeon).", "melt and quench of the insulator on the channel with PET-MAD, 10 runs (289 atoms): 617 to 16,300 s each on 16 vCPUs (AMD EPYC, Intel Xeon).", "r²SCAN relaxation of the stack in our DFT code, 10 runs (379 atoms): 373 to 605 s each on 16 vCPUs (AMD EPYC, Intel Xeon)."]}